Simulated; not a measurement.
{"material": "amorphous Ge₂₈In₁₈Se₅₄", "family": "infrared chalcogenide glasses", "design": {"base": "Se", "second": "Ge", "second_percent": 28, "third": "In", "third_percent": 18, "fourth": null, "fourth_percent": 0}, "nominal_atomic_percent": {"Ge": 28.0, "In": 18.0, "Se": 54.0}, "method": "One cell of this glass, which learned potentials quenched from the melt and DFT then relaxed. One cell's values scatter about the glass's. The melts were cooled under a load, which was chosen to bring six trial glasses near their measured densities. So fast a quench leaves more disorder than a real glass has, and the composition may really crystallise or unmix. VASP then calculated the cells in r²SCAN+rVV10 at one k-point, without spin. A cell counts as relaxed if no force is over 0.15 eV/Å. A learned potential proposes how the ions follow a strain or a field, and directions in which it slides are pinned. That can leave one cell's modulus a fifth too high. The moduli are Voigt's averages, an upper bound. Neighbours are counted within 0.4 Å of the sum of their covalent radii but not across four-membered rings, and their means are over the atoms. The mean bond length averages each kind of bond's median. The formation energy is from the elements' crystals and molecules, whose runs had their own cutoff and k-meshes, with no correction. The electrons' responses are plain r²SCAN's. The spectrum is of independent electrons on a finer mesh, with the empty bands raised by HSE06's shift. Tauc's line is fitted where α is 100,000 to 400,000 per cm. The index is at 1550 nm, from that spectrum alone. The index leaves out the defects' absorption, below the Tauc gap or under 0.25 eV in r²SCAN. A nearly gapless cell's index can be a fifth from the others'.", "check_against_measurements": {"summary": "Against measurements on chalcogenide films and glasses, this method's mean error, and its root-mean-square error in a change, were: density 3% low and 4% (32 cases, and 1 with no value); Young's modulus 14% low and 20% (32 cases); index 7% high and 11% (18 cases); dielectric constant κ 4% high and 24% (8 cases, and 2 with no value); Tauc gap 22% low and 29% (27 cases). Over amorphous materials of all sorts, they were 1% high and 2% for 50 bond lengths, and 1% high and 13% for 53 coordination numbers. Between like materials the Tauc gap did no better than predicting no change. There were too few cases to judge dielectric constant κ. No formation energy or thermal conductivity was compared.", "properties": {"density": {"bar": "met", "least_change_taken_as_resolved": "10%"}, "Young's modulus": {"bar": "missed, with an error in a change of 20%, against a bar of 13% and 44% for predicting no change", "least_change_taken_as_resolved": "22%"}, "refractive index": {"bar": "missed, with an error in a change of 11%, against a bar of 3.5% and 22% for predicting no change", "least_change_taken_as_resolved": "13%"}, "mean bond length": {"bar": "missed, with an error in a change of 2.7% among films, against a bar of 2% and 22% for predicting no change", "least_change_taken_as_resolved": "4%"}, "mean coordination number": {"bar": "missed, with an error in a change of 13% (15% among films), against a bar of 10% and 69% for predicting no change", "least_change_taken_as_resolved": "17%"}}, "failed": {"Tauc gap, between like materials": "an error in a change of 29%, against a bar of 9% and 24% for predicting no change"}}, "atoms_in_the_cell": {"Ge": 28, "In": 18, "Se": 54}, "density_g_per_cm3": 5.116, "youngs_modulus_gpa": 29.784, "mean_coordination": 3.1, "mean_bond_length_angstrom": 2.586, "formation_energy_ev_per_atom": -0.312, "bulk_modulus_gpa": 25.048, "shear_modulus_gpa": 11.439, "failures": [], "structure_from_the_learned_potential": {"cubic_cell_side_angstrom": 13.94, "positions_angstrom": {"Ge": [[8.052, 13.264, 5.328], [1.83, 0.659, 2.516], [10.994, 10.5, 5.72], [6.315, 4.98, 7.154], [6.455, 1.997, 11.543], [11.216, 2.258, 7.424], [13.756, 3.397, 3.799], [8.742, 3.504, 3.481], [0.472, 6.041, 11.452], [6.986, 5.949, 10.733], [8.221, 8.264, 0.606], [0.364, 11.303, 3.452], [7.918, 3.357, 6.028], [13.087, 3.456, 8.785], [5.309, 2.179, 1.635], [1.039, 8.383, 13.702], [6.213, 7.754, 2.113], [4.928, 6.673, 4.463], [7.384, 8.063, 9.451], [6.706, 0.304, 2.4], [4.25, 8.792, 5.795], [5.414, 10.295, 7.455], [2.307, 1.491, 7.653], [13.598, 2.603, 11.125], [2.439, 8.949, 2.179], [11.991, 6.527, 3.625], [12.881, 13.085, 0.773], [9.697, 9.158, 9.66]], "In": [[12.73, 13.893, 5.284], [8.353, 13.357, 8.963], [2.858, 5.888, 8.931], [1.261, 4.642, 0.993], [1.325, 11.276, 7.645], [10.138, 10.501, 12.892], [10.843, 5.938, 12.106], [10.13, 6.677, 6.502], [10.366, 1.173, 12.491], [0.779, 7.852, 5.099], [7.749, 4.509, 13.687], [12.267, 12.963, 9.465], [0.937, 11.76, 11.815], [5.255, 11.021, 2.777], [4.422, 13.202, 13.582], [4.256, 13.251, 9.881], [4.577, 1.969, 5.71], [9.126, 11.14, 3.319]], "Se": [[9.954, 11.501, 10.257], [3.523, 11.512, 11.739], [13.304, 8.349, 2.84], [6.7, 12.439, 0.822], [6.952, 9.377, 3.88], [7.345, 1.207, 7.126], [13.55, 0.15, 11.718], [8.021, 1.886, 13.526], [3.19, 10.438, 4.392], [7.578, 11.333, 7.202], [13.57, 10.429, 5.733], [12.249, 4.612, 2.269], [1.404, 13.579, 4.612], [11.126, 8.816, 7.712], [12.751, 5.735, 9.686], [5.76, 5.893, 12.742], [8.922, 4.589, 10.958], [3.096, 1.553, 9.966], [3.323, 2.512, 2.939], [5.643, 4.497, 9.383], [13.225, 6.53, 13.468], [13.782, 10.665, 9.69], [2.518, 12.685, 1.324], [6.618, 13.418, 11.022], [0.196, 0.005, 7.749], [13.874, 1.763, 1.663], [9.67, 4.241, 7.512], [9.703, 7.018, 4.003], [7.355, 7.247, 7.127], [1.608, 3.948, 11.755], [1.178, 3.687, 7.554], [10.43, 12.99, 0.062], [11.975, 3.25, 12.819], [4.589, 9.236, 0.869], [1.908, 7.887, 11.337], [5.637, 13.294, 4.322], [4.1, 5.092, 6.267], [13.534, 10.455, 13.578], [12.059, 12.396, 3.097], [3.864, 12.232, 7.506], [11.258, 8.473, 11.34], [4.453, 1.909, 13.278], [10.214, 9.442, 1.394], [5.417, 9.375, 9.686], [2.667, 6.714, 3.4], [11.77, 2.325, 4.88], [9.585, 6.149, 0.542], [10.857, 12.676, 6.874], [7.739, 9.438, 12.51], [6.488, 4.146, 2.285], [2.259, 8.501, 7.249], [12.917, 6.002, 5.78], [8.855, 1.022, 3.079], [10.343, 1.019, 9.909]]}}, "structure_relaxed_by_dft": {"cubic_cell_side_angstrom": 13.95, "positions_angstrom": {"Ge": [[8.229, 13.2, 5.342], [1.982, 0.626, 2.635], [10.952, 10.415, 5.812], [6.414, 4.852, 6.839], [6.15, 1.987, 11.678], [11.33, 2.354, 7.476], [13.796, 3.425, 3.857], [8.915, 3.575, 3.208], [0.423, 6.097, 11.462], [6.772, 5.618, 10.446], [8.264, 8.402, 0.453], [0.448, 11.35, 3.508], [8.222, 3.538, 5.71], [13.174, 3.529, 8.839], [5.345, 2.146, 1.742], [0.925, 8.481, 13.653], [6.335, 7.713, 2.002], [4.847, 6.618, 4.297], [7.355, 7.809, 9.377], [6.768, 0.288, 2.482], [4.343, 8.693, 5.755], [5.455, 10.173, 7.459], [2.141, 1.523, 7.695], [13.579, 2.704, 11.19], [2.432, 9.03, 2.174], [11.975, 6.493, 3.606], [12.936, 13.219, 0.896], [9.281, 9.565, 9.91]], "In": [[12.646, 13.892, 5.313], [8.223, 13.604, 9.125], [3.346, 5.627, 9.161], [1.287, 4.688, 1.014], [1.535, 10.622, 7.769], [10.485, 10.632, 12.956], [10.737, 6.103, 11.952], [10.034, 6.85, 6.493], [10.386, 1.252, 12.466], [0.693, 7.888, 5.074], [7.701, 4.481, 13.525], [12.155, 13.296, 9.525], [0.783, 11.863, 11.75], [5.318, 11.015, 2.806], [4.615, 13.116, 13.496], [4.056, 13.055, 9.962], [4.697, 1.647, 6.142], [9.164, 11.139, 3.296]], "Se": [[10.173, 11.973, 10.627], [3.291, 11.331, 11.821], [13.215, 8.353, 2.815], [6.865, 12.389, 0.97], [7.032, 9.284, 3.823], [7.733, 1.431, 6.781], [13.517, 0.334, 11.869], [7.935, 1.835, 13.499], [3.223, 10.375, 4.394], [7.549, 11.193, 7.206], [13.682, 10.454, 5.783], [12.31, 4.587, 2.237], [1.378, 13.544, 4.705], [10.941, 8.916, 7.785], [12.752, 5.823, 9.685], [5.517, 5.455, 12.481], [8.877, 4.526, 10.934], [2.939, 1.396, 10.024], [3.493, 2.399, 3.255], [5.948, 3.85, 8.961], [13.21, 6.605, 13.486], [13.669, 10.883, 9.587], [2.74, 12.688, 1.426], [6.294, 13.368, 11.321], [13.767, 0.489, 7.777], [0.103, 1.789, 1.75], [9.738, 4.4, 7.444], [9.657, 6.882, 3.933], [7.223, 7.145, 6.971], [1.6, 4.027, 11.803], [1.333, 3.883, 7.766], [10.509, 13.226, 0.248], [11.95, 3.418, 12.842], [4.591, 9.2, 0.898], [1.842, 7.946, 11.315], [5.724, 13.233, 4.411], [4.166, 4.924, 6.039], [13.43, 10.645, 13.639], [12.096, 12.346, 3.149], [3.783, 12.066, 7.528], [11.206, 8.585, 11.226], [4.283, 1.923, 13.538], [10.259, 9.436, 1.383], [5.312, 9.146, 9.6], [2.547, 6.763, 3.332], [11.753, 2.353, 4.874], [9.5, 6.19, 0.4], [10.789, 12.646, 6.87], [7.87, 9.682, 12.412], [6.521, 4.165, 2.202], [2.364, 8.137, 7.231], [12.904, 6.018, 5.761], [8.914, 1.026, 3.097], [10.392, 1.446, 9.874]]}}, "run_times": ["melt and quench on a learned NEP in LAMMPS, and an anneal on PET-MAD-S 1.6, 6 runs (100 atoms): 767 to 1,012 s each on 4 vCPUs (Intel Xeon).", "r²SCAN+rVV10 relaxation in VASP, 5 runs (100 atoms): 651 to 1,509 s each on 16 vCPUs (AMD EPYC, Intel Xeon).", "r²SCAN response to a field in VASP, 3 runs (100 atoms): 1,504 to 3,236 s each on 16 vCPUs (AMD EPYC, Intel Xeon).", "r²SCAN+rVV10 force constants in VASP, 3 runs (100 atoms): 510 to 587 s each on 16 vCPUs (AMD EPYC, Intel Xeon).", "r²SCAN+rVV10 elastic constants in VASP, 5 runs (100 atoms): 813 to 1,467 s each on 16 vCPUs (AMD EPYC).", "HSE06 levels in VASP, 3 runs (100 atoms): 133 to 187 s each on 16 vCPUs (AMD EPYC, Intel Xeon).", "r²SCAN optical spectrum in VASP, 3 runs (100 atoms): 503 to 761 s each on 16 vCPUs (AMD EPYC)."]}